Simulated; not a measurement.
{"material": "amorphous P₁₂Ge₁₁As₉Se₆₈", "family": "selector and phase-change alloys", "design": {"base": "Se", "second": "As", "second_percent": 9, "third": "Ge", "third_percent": 11, "fourth": "P", "fourth_percent": 12}, "nominal_atomic_percent": {"As": 9.0, "Ge": 11.0, "P": 12.0, "Se": 68.0}, "method": "One cell of this glass, which learned potentials quenched from the melt and DFT then relaxed. One cell's values scatter about the glass's. The melts were cooled under a load, which was chosen to bring six trial glasses near their measured densities. So fast a quench leaves more disorder than a real glass has, and the composition may really crystallise or unmix. VASP then calculated the cells in r²SCAN+rVV10 at one k-point, without spin. A cell counts as relaxed if no force is over 0.15 eV/Å. A learned potential proposes how the ions follow a strain or a field, and directions in which it slides are pinned. That can leave one cell's modulus a fifth too high. The moduli are Voigt's averages, an upper bound. Neighbours are counted within 0.4 Å of the sum of their covalent radii but not across four-membered rings, and their means are over the atoms. The mean bond length averages each kind of bond's median. The formation energy is from the elements' crystals and molecules, whose runs had their own cutoff and k-meshes, with no correction. The electrons' responses are plain r²SCAN's. The spectrum is of independent electrons on a finer mesh, with the empty bands raised by HSE06's shift. Tauc's line is fitted where α is 100,000 to 400,000 per cm. The index is at 1550 nm, from that spectrum alone. The index leaves out the defects' absorption, below the Tauc gap or under 0.25 eV in r²SCAN. A nearly gapless cell's index can be a fifth from the others'.", "check_against_measurements": {"summary": "Against measurements on chalcogenide films and glasses, this method's mean error, and its root-mean-square error in a change, were: density 3% low and 4% (32 cases, and 1 with no value); Young's modulus 14% low and 20% (32 cases); index 7% high and 11% (18 cases); dielectric constant κ 4% high and 24% (8 cases, and 2 with no value); Tauc gap 22% low and 29% (27 cases). Over amorphous materials of all sorts, they were 1% high and 2% for 50 bond lengths, and 1% high and 13% for 53 coordination numbers. Between like materials the Tauc gap did no better than predicting no change. There were too few cases to judge dielectric constant κ. No formation energy or thermal conductivity was compared.", "properties": {"density": {"bar": "met", "least_change_taken_as_resolved": "10%"}, "Young's modulus": {"bar": "missed, with an error in a change of 20%, against a bar of 13% and 44% for predicting no change", "least_change_taken_as_resolved": "22%"}, "refractive index": {"bar": "missed, with an error in a change of 11%, against a bar of 3.5% and 22% for predicting no change", "least_change_taken_as_resolved": "13%"}, "mean bond length": {"bar": "missed, with an error in a change of 2.7% among films, against a bar of 2% and 22% for predicting no change", "least_change_taken_as_resolved": "4%"}, "mean coordination number": {"bar": "missed, with an error in a change of 13% (15% among films), against a bar of 10% and 69% for predicting no change", "least_change_taken_as_resolved": "17%"}}, "failed": {"Tauc gap, between like materials": "an error in a change of 29%, against a bar of 9% and 24% for predicting no change"}}, "atoms_in_the_cell": {"As": 9, "Ge": 11, "P": 13, "Se": 70}, "density_g_per_cm3": 3.957, "youngs_modulus_gpa": 13.516, "mean_coordination": 2.447, "mean_bond_length_angstrom": 2.356, "formation_energy_ev_per_atom": -0.06, "bulk_modulus_gpa": 12.631, "shear_modulus_gpa": 5.113, "failures": [], "structure_from_the_learned_potential": {"cubic_cell_side_angstrom": 14.435, "positions_angstrom": {"As": [[13.698, 8.79, 4.304], [2.836, 10.072, 9.178], [12.596, 6.105, 13.978], [1.463, 2.47, 5.574], [4.332, 0.593, 12.653], [3.24, 1.905, 1.454], [10.782, 10.775, 9.109], [4.066, 7.163, 11.08], [13.414, 13.283, 11.404]], "Ge": [[9.415, 12.873, 11.86], [14.151, 11.575, 8.655], [10.138, 14.293, 3.628], [9.688, 3.249, 2.726], [9.888, 4.085, 10.67], [3.872, 5.302, 3.171], [9.486, 8.217, 8.013], [5.417, 1.498, 7.103], [7.773, 14.098, 6.328], [2.525, 2.853, 8.809], [7.081, 5.719, 12.243]], "P": [[6.551, 10.353, 2.502], [6.118, 10.979, 7.117], [8.638, 6.882, 5.239], [0.585, 5.516, 3.969], [6.127, 7.281, 1.771], [11.935, 6.083, 9.457], [8.683, 12.657, 0.949], [0.622, 6.596, 1.96], [7.509, 5.001, 0.876], [3.852, 11.25, 4.571], [10.229, 5.338, 4.952], [1.986, 13.033, 2.506], [11.151, 1.47, 11.91]], "Se": [[5.357, 3.86, 6.859], [3.729, 2.916, 12.289], [6.798, 11.524, 0.515], [1.656, 11.898, 4.481], [10.049, 10.788, 12.732], [10.889, 3.488, 12.793], [2.913, 0.447, 3.41], [1.088, 10.066, 7.473], [0.863, 13.25, 9.886], [10.376, 6.554, 10.938], [1.431, 9.47, 11.058], [3.274, 0.792, 7.884], [11.357, 4.058, 8.731], [4.765, 9.174, 1.696], [3.021, 12.026, 1.007], [13.627, 12.266, 0.516], [5.116, 0.795, 0.475], [6.352, 10.892, 9.186], [12.864, 10.412, 10.294], [2.716, 6.076, 1.227], [11.407, 1.599, 2.668], [6.357, 7.813, 11.445], [6.537, 0.852, 11.733], [7.991, 14.048, 2.64], [13.196, 0.464, 7.418], [4.419, 4.308, 8.946], [7.509, 4.147, 10.518], [7.92, 11.766, 5.978], [7.085, 0.459, 8.443], [14.107, 7.044, 12.259], [5.844, 6.385, 3.878], [6.126, 0.737, 4.98], [10.373, 14.429, 13.419], [5.729, 4.624, 13.882], [13.96, 4.606, 0.705], [9.778, 11.008, 2.109], [14.422, 13.944, 1.945], [11.422, 12.321, 3.155], [0.148, 0.469, 5.479], [2.505, 5.595, 5.096], [1.743, 2.665, 11.038], [10.676, 5.391, 2.662], [9.807, 1.513, 10.169], [8.841, 6.129, 13.793], [0.552, 12.565, 13.068], [11.993, 8.544, 2.548], [7.028, 12.969, 11.947], [3.399, 9.157, 12.272], [3.648, 7.83, 8.796], [8.7, 3.61, 4.865], [0.592, 3.519, 7.587], [5.914, 9.053, 5.84], [10.245, 13.071, 9.624], [3.628, 9.075, 5.279], [11.958, 7.598, 7.881], [4.785, 3.163, 2.807], [13.586, 6.528, 5.311], [9.394, 9.692, 10.703], [4.258, 12.174, 6.644], [10.002, 0.337, 5.937], [13.887, 5.539, 10.506], [8.267, 6.16, 7.353], [1.273, 8.655, 3.152], [12.668, 12.656, 7.066], [14.381, 3.382, 3.857], [9.744, 8.83, 5.578], [7.972, 8.538, 2.232], [13.349, 1.331, 11.597], [12.92, 8.408, 0.419], [8.247, 2.816, 0.926]]}}, "structure_relaxed_by_dft": {"cubic_cell_side_angstrom": 14.592, "positions_angstrom": {"As": [[13.826, 8.652, 4.731], [2.825, 10.228, 9.384], [12.547, 6.452, 14.4], [1.647, 2.394, 5.647], [4.496, 0.61, 12.668], [3.314, 1.799, 1.436], [10.954, 10.919, 9.206], [4.095, 7.198, 11.063], [13.59, 13.639, 11.5]], "Ge": [[9.561, 13.085, 11.889], [14.311, 11.849, 8.709], [10.178, 14.494, 3.521], [9.672, 3.349, 2.785], [9.981, 4.396, 11.028], [3.902, 5.271, 3.135], [9.56, 8.318, 8.042], [5.625, 1.475, 7.193], [7.853, 14.126, 6.296], [2.682, 2.825, 8.872], [7.088, 5.797, 12.444]], "P": [[6.699, 10.473, 2.518], [6.184, 10.963, 7.008], [8.574, 7.033, 5.26], [0.595, 5.359, 4.043], [6.198, 7.378, 1.826], [12.013, 6.337, 9.78], [8.807, 12.738, 0.871], [0.566, 6.42, 2.031], [7.505, 5.044, 0.936], [3.868, 11.145, 4.558], [10.179, 5.555, 4.962], [2.043, 13.1, 2.467], [11.255, 1.594, 11.966]], "Se": [[5.568, 3.837, 6.946], [3.822, 2.923, 12.381], [6.957, 11.517, 0.455], [1.725, 12.01, 4.447], [10.309, 11.046, 12.82], [10.951, 3.534, 13.033], [3.104, 0.298, 3.364], [1.159, 10.335, 7.601], [0.806, 13.607, 9.889], [10.385, 6.804, 11.239], [1.399, 9.56, 11.23], [3.489, 0.775, 7.99], [11.43, 4.223, 9.159], [4.877, 9.276, 1.763], [2.972, 12.042, 0.936], [13.819, 12.61, 0.381], [5.156, 0.684, 0.397], [6.547, 10.786, 9.057], [13.066, 10.702, 10.395], [2.685, 6.065, 1.252], [11.417, 1.712, 2.619], [6.401, 7.86, 11.522], [6.753, 0.888, 11.838], [8.043, 14.146, 2.548], [13.34, 0.442, 7.226], [4.474, 4.405, 8.941], [7.653, 4.171, 10.763], [8.001, 11.814, 5.889], [7.244, 0.283, 8.465], [14.041, 7.391, 12.69], [5.855, 6.371, 3.896], [6.23, 0.734, 5.026], [10.503, 0.071, 13.436], [5.725, 4.7, 14.076], [13.959, 4.79, 0.917], [9.92, 11.162, 2.096], [0.064, 14.128, 1.943], [11.556, 12.6, 2.964], [0.504, 0.267, 5.61], [2.551, 5.504, 5.098], [1.873, 2.611, 11.1], [10.528, 5.541, 2.615], [10.026, 1.597, 10.168], [8.826, 6.222, 14.012], [0.629, 12.931, 13.116], [12.089, 8.643, 2.976], [7.168, 13.128, 11.904], [3.37, 9.099, 12.388], [3.551, 7.953, 8.86], [8.769, 3.709, 4.966], [0.712, 3.398, 7.658], [5.899, 9.122, 5.741], [10.425, 13.251, 9.668], [3.397, 8.998, 5.208], [12.157, 7.746, 8.158], [4.847, 3.143, 2.735], [13.665, 6.242, 5.367], [9.612, 9.878, 10.882], [4.31, 12.172, 6.591], [10.04, 0.309, 5.848], [13.901, 5.825, 10.979], [8.38, 6.233, 7.398], [1.251, 8.712, 3.574], [12.826, 12.774, 7.016], [0.025, 3.186, 3.995], [9.865, 8.888, 5.628], [8.069, 8.591, 2.315], [13.485, 1.523, 11.792], [12.968, 8.65, 0.808], [8.211, 2.865, 0.986]]}}, "run_times": ["melt and quench on a learned NEP in LAMMPS, and an anneal on PET-MAD-S 1.6, 6 runs (97 to 103 atoms): 774 to 1,744 s each on 4 vCPUs (AMD EPYC, Intel Xeon).", "r²SCAN+rVV10 relaxation in VASP, 6 runs (97 to 103 atoms): 474 to 2,088 s each on 16 vCPUs (AMD EPYC, Intel Xeon).", "r²SCAN response to a field in VASP, 4 runs (97 to 103 atoms): 1,070 to 3,954 s each on 16 vCPUs (AMD EPYC, Intel Xeon).", "r²SCAN+rVV10 force constants in VASP, 4 runs (97 to 103 atoms): 404 to 796 s each on 16 vCPUs (AMD EPYC, Intel Xeon).", "r²SCAN+rVV10 elastic constants in VASP, 5 runs (97 to 103 atoms): 870 to 2,036 s each on 16 vCPUs (AMD EPYC, Intel Xeon).", "HSE06 levels in VASP, 4 runs (97 to 103 atoms): 220 to 453 s each on 16 vCPUs (AMD EPYC, Intel Xeon).", "r²SCAN optical spectrum in VASP, 4 runs (97 to 103 atoms): 586 to 814 s each on 16 vCPUs (AMD EPYC).", "r²SCAN+rVV10 elastic constants in VASP, with no result: 1,076 s on 16 vCPUs (AMD EPYC)."]}